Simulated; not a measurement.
{"formula": "KBiW2O8", "space_group": "C2/c", "property": "relaxed structure and formation energy", "method": {"name": "r²SCAN", "program": "dft", "known_error": "On oxides and halides in our tests, it missed measured formation enthalpies by 0.07 eV per atom and volumes by 1% on average. Its competing phases and elements may have used any of our builds. Put on one zero, their energies agreed within 0.13 meV per atom in nine of ten, but about one magnetic run in fifty ended in another state."}, "notes": ["The values with spin–orbit coupling rest on a further run, with no atom moved. All the others leave it out. In our tests on four compounds of Pb, formation energies lay 0.12 eV per atom below measured enthalpies on average without the coupling, and 0.03 below with it.", "The hull is built from a list of measured and predicted phases of these elements, in the same method. Most of those were relaxed by a learned potential and then loosely by DFT, which in a few left the potential's cell as it was.", "In our tests the cohesive energies of 22 transition metals missed by 0.4 eV per atom on average, and a compound carries its elements' errors in proportion.", "Without spin–orbit coupling, which lowers free atoms of Tl, Pb, Bi and Po, the cohesive energy is too high.", "A label such as O1 counts that element's sites, in the structure's order.", "The formation energy is relative to bcc K, rhombohedral Bi, bcc W and O₂ molecules.", "Our list of phases has no other structure of this formula, so none was compared.", "With spin–orbit coupling a gap in r²SCAN is usually too narrow, so it needn't be nearer the real one than the gap without."], "values": {"formation_energy_eV_per_atom": -2.191, "energy_above_hull_meV_per_atom": 0, "cohesive_energy_eV_per_atom": 5.67, "band_gap_eV": 3.1, "gap_is_direct": false, "least_direct_gap_eV": 3.19, "density_g_per_cm3": 7.46, "volume_Å3_per_atom": 13.79, "magnetic_order": "none", "formation_energy_with_spin_orbit_eV_per_atom": -2.135, "band_gap_with_spin_orbit_eV": 2.84, "least_direct_gap_with_spin_orbit_eV": 2.99, "dimensions_of_bonding": 3, "is_polar": false, "nearest_neighbours_Å": {"W–O": 1.78, "Bi–O": 2.32, "K–O": 2.86}, "neighbours": {"K": "12 O (10 at 2.86 to 3.13 and 2 at 3.53 Å) [2 more O at 3.84 Å]", "Bi": "8 O (6 at 2.32 to 2.40 and 2 at 2.82 Å)", "W": "6 O at 1.78 to 2.31 Å [WO₆ octahedron, uneven bonds, angles 72 to 103°]", "O1": "2 W at 1.95 and 2.10 Å (108° apart), 1 Bi at 2.40 Å and 1 K at 3.02 Å", "O2": "1 W at 1.79 Å, 1 Bi at 2.32 Å (W–O–Bi 154°) and 2 K at 2.93 and 3.53 Å", "O3": "2 W at 1.78 and 2.31 Å (137° apart) and 2 K at 2.86 and 2.92 Å", "O4": "1 W at 1.83 Å, 2 Bi at 2.38 and 2.82 Å and 1 K at 3.13 Å"}, "shortest_distances_of_other_pairs_Å": {"W–W": 3.28, "Bi–W": 3.68, "K–W": 3.75, "K–Bi": 3.82}, "lowest_mixture_of_other_formulas": [{"formula": "K2W4O13", "space_group": "P1", "share_of_atoms": 0.396, "formation_energy_eV_per_atom": -2.369, "structure_is_from": "the Materials Project"}, {"formula": "Bi2WO6", "space_group": "Pca2_1", "share_of_atoms": 0.375, "formation_energy_eV_per_atom": -1.844, "structure_is_from": "the Materials Project"}, {"formula": "K2W2O7", "space_group": "P2_1/c", "share_of_atoms": 0.229, "formation_energy_eV_per_atom": -2.396, "structure_is_from": "the Materials Project"}], "energy_above_that_mixture_meV_per_atom": -13}, "measured": ["Measured: density 7.57 g/cm³ (single crystal)."], "structure": {"cell": {"a": 10.845, "b": 10.626, "c": 7.624, "beta": 131.11}, "sites": [["K", "4e", 0, 0.2053, 0.25], ["Bi", "4e", 0, 0.777, 0.25], ["W", "8f", 0.1945, 0.5007, 0.7342], ["O", "8f", 0.0214, 0.3941, 0.9741], ["O", "8f", 0.1301, 0.0817, 0.6863], ["O", "8f", 0.1903, 0.4308, 0.4432], ["O", "8f", 0.2244, 0.1547, 0.1341]], "relaxed_in": "r²SCAN", "before_relaxation": {"source": "a calculated one from the Materials Project", "space_group": "C2/c", "cell": {"a": 11.12, "b": 10.908, "c": 7.532, "beta": 130.66}, "sites": [["K", "4e", 0, 0.2133, 0.25], ["Bi", "4e", 0, 0.7803, 0.25], ["W", "8f", 0.1944, 0.4954, 0.714], ["O", "8f", 0.016, 0.3916, 0.9719], ["O", "8f", 0.1352, 0.0918, 0.6839], ["O", "8f", 0.188, 0.442, 0.4429], ["O", "8f", 0.2128, 0.153, 0.1337]]}}, "notes_on_the_results": {"notes": ["DFT reaches this structure both by itself and after a learned potential has taken the relaxation's first steps. No distortion of lower symmetry was looked for, except any that an order of spins or orbitals brings, so the crystal may be unstable against one.", "Through its 8 O, Bi shares edges with 2 Bi and 2 W, and corners with 6 W. Through its 6 O, W shares edges with 1 Bi and 1 W, and corners with 3 Bi and 2 W (W–O–W 137°). That count leaves out K.", "The relaxed crystal is itself among the listed phases, one from the Materials Project, and the Materials Project or the COD lists a sample in its space group.", "No moments survive from a start with parallel spins.", "The band gap is indirect, from a point near k = (0, 0.5, 0) to the zone-boundary point k = (0.5, 0.5, 0). The least direct gap lies at the zone-boundary point k = (0.5, 0.5, 0). Here k is in the reciprocal axes of the conventional cell.", "Without spin–orbit coupling, a wide gap in r²SCAN of an oxide of Bi is typically within about 10% of the measured edge of absorption."]}, "run_times": {"relaxation_and_ground_state": ["The learned potential PET-MAD, first guess at the structure, which DFT may not use (24 atoms): 16 s on 4 vCPUs (AMD EPYC).", "r²SCAN single point, 3 runs (24 atoms, 3×3×3 k-mesh): from 12 s to 23 s (spin-polarised) on 4 vCPUs (AMD EPYC), summing to 54 s.", "r²SCAN single point (24 atoms, 5×5×5 k-mesh): 16 s on 16 vCPUs (AMD EPYC).", "r²SCAN relaxation, 2 runs (24 atoms, 3×3×3 k-mesh): 11 s (7 steps) and 17 s (8 steps) on 16 vCPUs (AMD EPYC).", "r²SCAN single point with band energies (24 atoms, 3×3×3 k-mesh, bands at 75 k-points): 13 s on 16 vCPUs (AMD EPYC).", "r²SCAN single point with band energies (24 atoms, 3×3×3 k-mesh, bands at 15 k-points): 17 s on 4 vCPUs (AMD EPYC).", "r²SCAN+SOC single point with band energies, 2 runs (24 atoms, 3×3×3 k-mesh): 22 s (bands at 13 k-points) and 22 s (with a search for the band edges over many further k-points) on 16 vCPUs (AMD EPYC).", "Together these used 33 vCPU-minutes."]}}